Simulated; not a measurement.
{"material": "amorphous Si₀.₈Ge₀.₂O₁.₇₁N₀.₁₉ on 4H-SiC", "family": "amorphous insulators on GaN and silicon carbide", "design": {"channel": "4H-SiC", "host": "Si", "guest": "Ge", "share": 0.2, "nitrogen": 0.1}, "what": "one periodic stack of amorphous Si₀.₈Ge₀.₂O₁.₇₁N₀.₁₉ and 4H-SiC(0001), with two interfaces", "formula": "C120Ge7H24N8O70Si148", "method": "Quenched from the melt with the learned potential PET-MAD, and partly relaxed in r²SCAN with the channel's inner planes held. The barriers use this stack's line-up, HSE06 edges for the channel, and dielectric-dependent PBE0 edges for the vibrating glass. The channel is two mirrored halves, whose backs are capped with hydrogen and face each other across a gap.", "check_against_measurements": {"summary": "Barriers for holes were compared with 18 photoemission values from three groups, mostly of simple oxides on GaN. A change of insulator within one group's values was 0.63 eV off, against 1.03 eV for predicting no change, but among the metal oxides alone it was hardly better than predicting no change. Barriers for electrons failed the same check (1.6 eV off, no better than no change), and oxynitrides, the interface's own dipole and the other properties are unchecked.", "properties": {"barrier for holes": {"bar": "missed, with an error in a change of 0.63 eV, where 0.5 was allowed and predicting no change gives 1.03", "least_change_taken_as_resolved": "0.65 eV"}}, "failed": {"barrier for electrons": "an error in a change of 1.63 eV, against a bar of 0.50 and 1.60 for predicting no change"}}, "known_limit": "Against 12 measured cases on GaN and SiC, ten of this method's conduction edges were within about 0.8 eV, as often high as low. MgO's was about 3 eV too low, and that of an oxide of Al and Ti 1.5 eV too high. So a change in the barrier for electrons between insulators was no better than predicting none.", "caveats": ["By our own rule, a cell is partly crystallised if its cations' strongest Bragg peak is over half a perfect crystal's. Glassy ones have 0.15 to 0.4 of it, and some lie between.", "The hybrid's gaps of these glasses can miss those of real films by about 2 eV either way. Silica's is 9.9 eV against a measured 8.9 (Afanas'ev and Stesmans, 2000), and MgO's barriers on GaN are 2.3 eV for holes and 0.1 for electrons, against a measured 1.2 and 2.8 (Supardan and colleagues, 2019)."], "against_photoemission": "This very pair wasn't compared. In the check's SiO₂ on 4H-SiC, the insulator's conduction edge over the channel's valence edge is 0.13 eV above one group's measured value, and the barrier for holes is 0.88 eV above one group's measured value. Nitrogen moves the valence edge, and this design may miss by another amount.", "quench_ps": 13.8, "partly_crystallised": false, "strongest_bragg_peak_of_the_cations": 0.223, "barriers_ev": {"electrons": 2.091, "holes": 2.288}, "r2scan_gap_at_one_k_point_ev": 1.635, "largest_force_left_ev_angstrom": 0.08, "structure_from_learned_potential": {"lattice_angstrom": [[9.228, 5.328, 0.0], [-9.228, 5.328, 0.0], [0.0, 0.0, 44.604]], "sites_fractional": [["Si", 0.999, 0.508, 0.6172], ["Si", 0.1621, 0.8368, 0.6124], ["Si", 0.994, 0.9983, 0.6129], ["Si", 0.1587, 0.3275, 0.6176], ["Si", 0.3249, 0.6694, 0.6157], ["Si", 0.331, 0.1739, 0.6158], ["Si", 0.5024, 0.5048, 0.6129], ["Si", 0.662, 0.8331, 0.6145], ["Si", 0.4958, 0.0078, 0.6147], ["Si", 0.6645, 0.3361, 0.6137], ["Si", 0.8288, 0.6711, 0.6148], ["Si", 0.8297, 0.1668, 0.6142], ["C", 0.1622, 0.6683, 0.5995], ["C", 0.33, 0.006, 0.6003], ["C", 0.1637, 0.1674, 0.6006], ["C", 0.3281, 0.4996, 0.6031], ["C", 0.4955, 0.8368, 0.6022], ["C", 0.498, 0.3357, 0.5997], ["C", 0.6655, 0.671, 0.5986], ["C", 0.8276, 1.0, 0.5996], ["C", 0.6655, 0.1692, 0.6001], ["C", 0.8317, 0.5038, 0.6017], ["C", 0.9947, 0.8337, 0.5996], ["C", 0.998, 0.3373, 0.6024], ["Si", 0.1657, 0.6662, 0.5579], ["Si", 0.333, 0.0016, 0.5581], ["Si", 0.1668, 0.1671, 0.5583], ["Si", 0.3315, 0.4994, 0.559], ["Si", 0.4991, 0.834, 0.5587], ["Si", 0.4995, 0.3334, 0.5578], ["Si", 0.667, 0.6676, 0.5573], ["Si", 0.832, 0.9997, 0.5577], ["Si", 0.6667, 0.1669, 0.5579], ["Si", 0.8334, 0.5008, 0.5586], ["Si", 0.9987, 0.8331, 0.5576], ["Si", 0.0003, 0.3346, 0.559], ["C", 0.1667, 0.5, 0.544], ["C", 0.3333, 0.8333, 0.544], ["C", 0.1667, 1.0, 0.544], ["C", 0.3333, 0.3333, 0.544], ["C", 0.5, 0.6667, 0.544], ["C", 0.5, 0.1667, 0.544], ["C", 0.6667, 0.5, 0.544], ["C", 0.8333, 0.8333, 0.544], ["C", 0.6667, 1.0, 0.544], ["C", 0.8333, 0.3333, 0.544], ["C", 0.0, 0.6667, 0.544], ["C", 0.0, 0.1667, 0.544], ["Si", 0.1667, 0.5, 0.5015], ["Si", 0.3333, 0.8333, 0.5015], ["Si", 0.1667, 1.0, 0.5015], ["Si", 0.3333, 0.3333, 0.5015], ["Si", 0.5, 0.6667, 0.5015], ["Si", 0.5, 0.1667, 0.5015], ["Si", 0.6667, 0.5, 0.5015], ["Si", 0.8333, 0.8333, 0.5015], ["Si", 0.6667, 1.0, 0.5015], ["Si", 0.8333, 0.3333, 0.5015], ["Si", 0.0, 0.6667, 0.5015], ["Si", 0.0, 0.1667, 0.5015], ["C", 0.1667, 0.6667, 0.4874], ["C", 0.3333, 0.0, 0.4874], ["C", 0.1667, 0.1667, 0.4874], ["C", 0.3333, 0.5, 0.4874], ["C", 0.5, 0.8333, 0.4874], ["C", 0.5, 0.3333, 0.4874], ["C", 0.6667, 0.6667, 0.4874], ["C", 0.8333, 0.0, 0.4874], ["C", 0.6667, 0.1667, 0.4874], ["C", 0.8333, 0.5, 0.4874], ["C", 0.0, 0.8333, 0.4874], ["C", 0.0, 0.3333, 0.4874], ["Si", 0.1667, 0.6667, 0.445], ["Si", 0.3333, 0.0, 0.445], ["Si", 0.1667, 0.1667, 0.445], ["Si", 0.3333, 0.5, 0.445], ["Si", 0.5, 0.8333, 0.445], ["Si", 0.5, 0.3333, 0.445], ["Si", 0.6667, 0.6667, 0.445], ["Si", 0.8333, 0.0, 0.445], ["Si", 0.6667, 0.1667, 0.445], ["Si", 0.8333, 0.5, 0.445], ["Si", 0.0, 0.8333, 0.445], ["Si", 0.0, 0.3333, 0.445], ["C", 1.0, 0.5, 0.4311], ["C", 0.1667, 0.8333, 0.4311], ["C", 0.0, 0.0, 0.4311], ["C", 0.1667, 0.3333, 0.4311], ["C", 0.3333, 0.6667, 0.4311], ["C", 0.3333, 0.1667, 0.4311], ["C", 0.5, 0.5, 0.4311], ["C", 0.6667, 0.8333, 0.4311], ["C", 0.5, 1.0, 0.4311], ["C", 0.6667, 0.3333, 0.4311], ["C", 0.8333, 0.6667, 0.4311], ["C", 0.8333, 0.1667, 0.4311], ["Si", 1.0, 0.5, 0.3886], ["Si", 0.1667, 0.8333, 0.3886], ["Si", 0.0, 0.0, 0.3886], ["Si", 0.1667, 0.3333, 0.3886], ["Si", 0.3333, 0.6667, 0.3886], ["Si", 0.3333, 0.1667, 0.3886], ["Si", 0.5, 0.5, 0.3886], ["Si", 0.6667, 0.8333, 0.3886], ["Si", 0.5, 1.0, 0.3886], ["Si", 0.6667, 0.3333, 0.3886], ["Si", 0.8333, 0.6667, 0.3886], ["Si", 0.8333, 0.1667, 0.3886], ["C", 0.1667, 0.6667, 0.3745], ["C", 0.3333, 0.0, 0.3745], ["C", 0.1667, 0.1667, 0.3745], ["C", 0.3333, 0.5, 0.3745], ["C", 0.5, 0.8333, 0.3745], ["C", 0.5, 0.3333, 0.3745], ["C", 0.6667, 0.6667, 0.3745], ["C", 0.8333, 0.0, 0.3745], ["C", 0.6667, 0.1667, 0.3745], ["C", 0.8333, 0.5, 0.3745], ["C", 0.0, 0.8333, 0.3745], ["C", 0.0, 0.3333, 0.3745], ["H", 0.1667, 0.6667, 0.3505], ["H", 0.3333, 0.0, 0.3505], ["H", 0.1667, 0.1667, 0.3505], ["H", 0.3333, 0.5, 0.3505], ["H", 0.5, 0.8333, 0.3505], ["H", 0.5, 0.3333, 0.3505], ["H", 0.6667, 0.6667, 0.3505], ["H", 0.8333, 0.0, 0.3505], ["H", 0.6667, 0.1667, 0.3505], ["H", 0.8333, 0.5, 0.3505], ["H", 0.0, 0.8333, 0.3505], ["H", 0.0, 0.3333, 0.3505], ["Si", 0.0014, 0.5047, 0.9997], ["Si", 0.1737, 0.8359, 0.9992], ["Si", 0.0067, 0.0074, 0.9993], ["Si", 0.1691, 0.3346, 0.0004], ["Si", 0.335, 0.6685, 0.0018], ["Si", 0.3339, 0.1708, 0.0004], ["Si", 0.5064, 0.5085, 0.9993], ["Si", 0.6692, 0.8346, 0.0012], ["Si", 0.5046, 0.0047, 0.0002], ["Si", 0.668, 0.3407, 0.9998], ["Si", 0.834, 0.6714, 0.0002], ["Si", 0.8313, 0.1665, 0.999], ["C", 0.1679, 0.669, 0.0149], ["C", 0.3368, 0.004, 0.0139], ["C", 0.1687, 0.1696, 0.0158], ["C", 0.3362, 0.5019, 0.0138], ["C", 0.5031, 0.8369, 0.015], ["C", 0.5008, 0.3383, 0.0137], ["C", 0.6692, 0.6698, 0.0159], ["C", 0.8368, 0.003, 0.0137], ["C", 0.6687, 0.1723, 0.0138], ["C", 0.8349, 0.5048, 0.0142], ["C", 0.0053, 0.8375, 0.0124], ["C", 1.0, 0.3346, 0.0129], ["Si", 0.1665, 0.6671, 0.0566], ["Si", 0.3338, 0.0005, 0.0562], ["Si", 0.1668, 0.1669, 0.0569], ["Si", 0.3341, 0.5, 0.0563], ["Si", 0.5006, 0.834, 0.0567], ["Si", 0.5, 0.3344, 0.0562], ["Si", 0.6668, 0.6668, 0.057], ["Si", 0.8343, 0.0007, 0.0562], ["Si", 0.667, 0.1677, 0.0562], ["Si", 0.8335, 0.5009, 0.0563], ["Si", 0.0012, 0.8342, 0.0557], ["Si", 0.9997, 0.3332, 0.0558], ["C", 0.1667, 0.5, 0.0704], ["C", 0.3333, 0.8333, 0.0704], ["C", 0.1667, 1.0, 0.0704], ["C", 0.3333, 0.3333, 0.0704], ["C", 0.5, 0.6667, 0.0704], ["C", 0.5, 0.1667, 0.0704], ["C", 0.6667, 0.5, 0.0704], ["C", 0.8333, 0.8333, 0.0704], ["C", 0.6667, 1.0, 0.0704], ["C", 0.8333, 0.3333, 0.0704], ["C", 0.0, 0.6667, 0.0704], ["C", 0.0, 0.1667, 0.0704], ["Si", 0.1667, 0.5, 0.1129], ["Si", 0.3333, 0.8333, 0.1129], ["Si", 0.1667, 1.0, 0.1129], ["Si", 0.3333, 0.3333, 0.1129], ["Si", 0.5, 0.6667, 0.1129], ["Si", 0.5, 0.1667, 0.1129], ["Si", 0.6667, 0.5, 0.1129], ["Si", 0.8333, 0.8333, 0.1129], ["Si", 0.6667, 1.0, 0.1129], ["Si", 0.8333, 0.3333, 0.1129], ["Si", 0.0, 0.6667, 0.1129], ["Si", 0.0, 0.1667, 0.1129], ["C", 0.1667, 0.6667, 0.127], ["C", 0.3333, 0.0, 0.127], ["C", 0.1667, 0.1667, 0.127], ["C", 0.3333, 0.5, 0.127], ["C", 0.5, 0.8333, 0.127], ["C", 0.5, 0.3333, 0.127], ["C", 0.6667, 0.6667, 0.127], ["C", 0.8333, 0.0, 0.127], ["C", 0.6667, 0.1667, 0.127], ["C", 0.8333, 0.5, 0.127], ["C", 0.0, 0.8333, 0.127], ["C", 0.0, 0.3333, 0.127], ["Si", 0.1667, 0.6667, 0.1694], ["Si", 0.3333, 0.0, 0.1694], ["Si", 0.1667, 0.1667, 0.1694], ["Si", 0.3333, 0.5, 0.1694], ["Si", 0.5, 0.8333, 0.1694], ["Si", 0.5, 0.3333, 0.1694], ["Si", 0.6667, 0.6667, 0.1694], ["Si", 0.8333, 0.0, 0.1694], ["Si", 0.6667, 0.1667, 0.1694], ["Si", 0.8333, 0.5, 0.1694], ["Si", 0.0, 0.8333, 0.1694], ["Si", 0.0, 0.3333, 0.1694], ["C", 1.0, 0.5, 0.1833], ["C", 0.1667, 0.8333, 0.1833], ["C", 0.0, 0.0, 0.1833], ["C", 0.1667, 0.3333, 0.1833], ["C", 0.3333, 0.6667, 0.1833], ["C", 0.3333, 0.1667, 0.1833], ["C", 0.5, 0.5, 0.1833], ["C", 0.6667, 0.8333, 0.1833], ["C", 0.5, 1.0, 0.1833], ["C", 0.6667, 0.3333, 0.1833], ["C", 0.8333, 0.6667, 0.1833], ["C", 0.8333, 0.1667, 0.1833], ["Si", 1.0, 0.5, 0.2258], ["Si", 0.1667, 0.8333, 0.2258], ["Si", 0.0, 0.0, 0.2258], ["Si", 0.1667, 0.3333, 0.2258], ["Si", 0.3333, 0.6667, 0.2258], ["Si", 0.3333, 0.1667, 0.2258], ["Si", 0.5, 0.5, 0.2258], ["Si", 0.6667, 0.8333, 0.2258], ["Si", 0.5, 1.0, 0.2258], ["Si", 0.6667, 0.3333, 0.2258], ["Si", 0.8333, 0.6667, 0.2258], ["Si", 0.8333, 0.1667, 0.2258], ["C", 0.1667, 0.6667, 0.2399], ["C", 0.3333, 0.0, 0.2399], ["C", 0.1667, 0.1667, 0.2399], ["C", 0.3333, 0.5, 0.2399], ["C", 0.5, 0.8333, 0.2399], ["C", 0.5, 0.3333, 0.2399], ["C", 0.6667, 0.6667, 0.2399], ["C", 0.8333, 0.0, 0.2399], ["C", 0.6667, 0.1667, 0.2399], ["C", 0.8333, 0.5, 0.2399], ["C", 0.0, 0.8333, 0.2399], ["C", 0.0, 0.3333, 0.2399], ["H", 0.1667, 0.6667, 0.2639], ["H", 0.3333, 0.0, 0.2639], ["H", 0.1667, 0.1667, 0.2639], ["H", 0.3333, 0.5, 0.2639], ["H", 0.5, 0.8333, 0.2639], ["H", 0.5, 0.3333, 0.2639], ["H", 0.6667, 0.6667, 0.2639], ["H", 0.8333, 0.0, 0.2639], ["H", 0.6667, 0.1667, 0.2639], ["H", 0.8333, 0.5, 0.2639], ["H", 0.0, 0.8333, 0.2639], ["H", 0.0, 0.3333, 0.2639], ["O", 0.0198, 0.9597, 0.8109], ["Si", 0.6817, 0.3612, 0.9276], ["O", 0.0337, 0.4183, 0.9113], ["O", 0.5312, 0.1992, 0.7014], ["Si", 0.678, 0.684, 0.9485], ["O", 0.9935, 0.5051, 0.9641], ["O", 0.5339, 0.5393, 0.9629], ["Si", 0.0992, 0.0794, 0.7849], ["O", 0.6548, 0.8087, 0.6516], ["O", 0.2106, 0.1909, 0.7088], ["O", 0.5429, 0.6156, 0.7979], ["O", 0.9402, 0.0793, 0.7], ["Ge", 0.4606, 0.9748, 0.834], ["O", 0.1985, 0.8369, 0.9625], ["Si", 0.7401, 0.2641, 0.8424], ["N", 0.3464, 0.4875, 0.755], ["O", 0.8884, 0.472, 0.7605], ["Si", 0.4258, 0.1824, 0.7818], ["O", 0.5643, 0.7751, 0.8727], ["N", 0.1352, 0.2806, 0.6561], ["O", 0.0986, 0.5527, 0.8599], ["O", 0.0325, 0.0348, 0.963], ["Si", 0.0574, 0.7796, 0.7287], ["Si", 0.6795, 0.7152, 0.8764], ["O", 0.763, 0.5663, 0.8007], ["O", 0.8275, 0.5029, 0.9169], ["O", 0.1443, 0.3344, 0.8699], ["Si", 0.9006, 0.3449, 0.7426], ["N", 0.0152, 0.5438, 0.6555], ["O", 0.0062, 0.0387, 0.7538], ["O", 0.4238, 0.7734, 0.7787], ["Si", 0.6658, 0.0804, 0.9398], ["N", 0.6399, 0.6481, 0.7038], ["O", 0.5356, 0.2148, 0.7551], ["O", 0.0825, 0.9214, 0.7113], ["Si", 0.6611, 0.6678, 0.6654], ["O", 0.363, 0.2827, 0.8668], ["O", 0.3679, 0.7831, 0.9113], ["O", 0.628, 0.3109, 0.8573], ["O", 0.3621, 0.438, 0.6902], ["Ge", 0.4594, 0.8698, 0.7053], ["O", 0.9768, 0.9969, 0.6492], ["N", 0.086, 0.8222, 0.8586], ["O", 0.6217, 0.5093, 0.751], ["O", 0.2422, 0.5121, 0.801], ["O", 0.5324, 0.5247, 0.6488], ["Si", 0.5361, 0.3769, 0.8737], ["Ge", 0.1338, 0.7087, 0.8402], ["O", 0.5509, 0.3647, 0.9101], ["Si", 0.7386, 0.5914, 0.724], ["O", 0.661, 0.3528, 0.964], ["Si", 0.9251, 0.5049, 0.6886], ["Si", 0.6019, 0.506, 0.7876], ["O", 0.8289, 0.8228, 0.859], ["O", 0.3355, 0.6735, 0.9656], ["O", 0.4935, 0.0406, 0.6507], ["O", 0.8044, 0.1436, 0.9628], ["Si", 0.0024, 0.9099, 0.8475], ["O", 0.0569, 0.6666, 0.7024], ["Si", 0.5067, 0.1878, 0.6661], ["Ge", 0.446, 0.5554, 0.7191], ["N", 0.3548, 0.2008, 0.6554], ["Si", 0.1808, 0.7179, 0.668], ["O", 0.8901, 0.7084, 0.7398], ["Si", 0.0572, 0.0553, 0.7191], ["Ge", 0.0143, 0.5645, 0.9252], ["O", 0.8226, 0.3667, 0.8142], ["Si", 0.1822, 0.3837, 0.7752], ["Si", 0.967, 0.1308, 0.6653], ["O", 0.325, 0.7875, 0.8317], ["O", 0.4795, 0.9836, 0.8732], ["O", 0.0391, 0.3436, 0.7565], ["O", 0.673, 0.8205, 0.9648], ["O", 0.1746, 0.3186, 0.9642], ["O", 0.1672, 0.7999, 0.7557], ["O", 0.0786, 0.0679, 0.8637], ["O", 0.8111, 0.6799, 0.6517], ["O", 0.1902, 0.1932, 0.914], ["Si", 0.8825, 0.5147, 0.7955], ["O", 0.6791, 0.2124, 0.9202], ["O", 0.6526, 0.322, 0.6504], ["Si", 0.1772, 0.1794, 0.949], ["O", 0.1526, 0.8312, 0.6486], ["O", 0.2576, 0.1146, 0.7722], ["O", 0.938, 0.3832, 0.7072], ["O", 0.6032, 0.5474, 0.865], ["Si", 0.1955, 0.2195, 0.8777], ["Si", 0.0358, 0.3969, 0.8751], ["N", 0.3952, 0.0241, 0.8007], ["O", 0.489, 0.3392, 0.7988], ["O", 0.6508, 0.9641, 0.915], ["O", 0.8399, 0.1549, 0.651], ["O", 0.0412, 0.6369, 0.8056], ["O", 0.4485, 0.9642, 0.7405], ["O", 0.3024, 0.6805, 0.6518], ["O", 0.4132, 0.6994, 0.7163], ["O", 0.6498, 0.0993, 0.8294], ["O", 0.778, 0.4977, 0.7008], ["Ge", 0.3394, 0.878, 0.7727], ["O", 0.7499, 0.1971, 0.744], ["Si", 0.5873, 0.1337, 0.7292], ["Si", 0.3986, 0.6129, 0.7843], ["Si", 0.5174, 0.875, 0.8915], ["O", 0.695, 0.7053, 0.9133], ["O", 0.8172, 0.6801, 0.9639], ["O", 0.6236, 0.0256, 0.7033], ["O", 0.3161, 0.1741, 0.9641], ["Ge", 0.3509, 0.8281, 0.9476], ["N", 0.5087, 0.9953, 0.9617], ["Si", 0.2715, 0.277, 0.6772], ["O", 0.8686, 0.2843, 0.8649], ["O", 0.1364, 0.2403, 0.7953], ["O", 0.2982, 0.8432, 0.6914]]}, "structure_after_r2scan": {"lattice_angstrom": [[9.228, 5.328, 0.0], [-9.228, 5.328, 0.0], [0.0, 0.0, 44.604]], "sites_fractional": [["Si", 0.9997, 0.5033, 0.6166], ["Si", 0.163, 0.8331, 0.6125], ["Si", 0.9947, 0.9947, 0.6126], ["Si", 0.16, 0.3235, 0.6174], ["Si", 0.3263, 0.6659, 0.6151], ["Si", 0.3323, 0.1693, 0.6154], ["Si", 0.5029, 0.5015, 0.6128], ["Si", 0.6628, 0.829, 0.6146], ["Si", 0.4968, 0.0035, 0.6141], ["Si", 0.6646, 0.3321, 0.6136], ["Si", 0.8297, 0.6672, 0.6144], ["Si", 0.831, 0.1631, 0.6142], ["C", 0.1632, 0.6653, 0.5994], ["C", 0.3306, 0.0017, 0.6001], ["C", 0.1645, 0.1639, 0.6004], ["C", 0.329, 0.4966, 0.6029], ["C", 0.4969, 0.8335, 0.602], ["C", 0.4987, 0.3329, 0.5996], ["C", 0.6661, 0.6677, 0.5985], ["C", 0.8281, 0.9965, 0.5996], ["C", 0.6668, 0.1661, 0.6], ["C", 0.8319, 0.5001, 0.6016], ["C", 0.996, 0.8306, 0.5996], ["C", 0.9988, 0.3336, 0.6023], ["Si", 0.1657, 0.6658, 0.5578], ["Si", 0.3328, 0.0008, 0.558], ["Si", 0.167, 0.1665, 0.5582], ["Si", 0.3315, 0.4987, 0.559], ["Si", 0.4995, 0.8335, 0.5586], ["Si", 0.4996, 0.333, 0.5578], ["Si", 0.6671, 0.6672, 0.5573], ["Si", 0.8317, 0.9989, 0.5578], ["Si", 0.6671, 0.1664, 0.5579], ["Si", 0.8333, 0.5001, 0.5585], ["Si", 0.9989, 0.8326, 0.5576], ["Si", 0.0004, 0.3339, 0.559], ["C", 0.1667, 0.5, 0.544], ["C", 0.3333, 0.8333, 0.544], ["C", 0.1667, 1.0, 0.544], ["C", 0.3333, 0.3333, 0.544], ["C", 0.5, 0.6667, 0.544], ["C", 0.5, 0.1667, 0.544], ["C", 0.6667, 0.5, 0.544], ["C", 0.8333, 0.8333, 0.544], ["C", 0.6667, 1.0, 0.544], ["C", 0.8333, 0.3333, 0.544], ["C", 0.0, 0.6667, 0.544], ["C", 0.0, 0.1667, 0.544], ["Si", 0.1667, 0.5, 0.5015], ["Si", 0.3333, 0.8333, 0.5015], ["Si", 0.1667, 1.0, 0.5015], ["Si", 0.3333, 0.3333, 0.5015], ["Si", 0.5, 0.6667, 0.5015], ["Si", 0.5, 0.1667, 0.5015], ["Si", 0.6667, 0.5, 0.5015], ["Si", 0.8333, 0.8333, 0.5015], ["Si", 0.6667, 1.0, 0.5015], ["Si", 0.8333, 0.3333, 0.5015], ["Si", 0.0, 0.6667, 0.5015], ["Si", 0.0, 0.1667, 0.5015], ["C", 0.1667, 0.6667, 0.4874], ["C", 0.3333, 0.0, 0.4874], ["C", 0.1667, 0.1667, 0.4874], ["C", 0.3333, 0.5, 0.4874], ["C", 0.5, 0.8333, 0.4874], ["C", 0.5, 0.3333, 0.4874], ["C", 0.6667, 0.6667, 0.4874], ["C", 0.8333, 0.0, 0.4874], ["C", 0.6667, 0.1667, 0.4874], ["C", 0.8333, 0.5, 0.4874], ["C", 0.0, 0.8333, 0.4874], ["C", 0.0, 0.3333, 0.4874], ["Si", 0.1667, 0.6667, 0.445], ["Si", 0.3333, 0.0, 0.445], ["Si", 0.1667, 0.1667, 0.445], ["Si", 0.3333, 0.5, 0.445], ["Si", 0.5, 0.8333, 0.445], ["Si", 0.5, 0.3333, 0.445], ["Si", 0.6667, 0.6667, 0.445], ["Si", 0.8333, 0.0, 0.445], ["Si", 0.6667, 0.1667, 0.445], ["Si", 0.8333, 0.5, 0.445], ["Si", 0.0, 0.8333, 0.445], ["Si", 0.0, 0.3333, 0.445], ["C", 1.0, 0.5, 0.4311], ["C", 0.1667, 0.8333, 0.4311], ["C", 0.0, 0.0, 0.4311], ["C", 0.1667, 0.3333, 0.4311], ["C", 0.3333, 0.6667, 0.4311], ["C", 0.3333, 0.1667, 0.4311], ["C", 0.5, 0.5, 0.4311], ["C", 0.6667, 0.8333, 0.4311], ["C", 0.5, 1.0, 0.4311], ["C", 0.6667, 0.3333, 0.4311], ["C", 0.8333, 0.6667, 0.4311], ["C", 0.8333, 0.1667, 0.4311], ["Si", 1.0, 0.5, 0.3886], ["Si", 0.1667, 0.8333, 0.3886], ["Si", 0.0, 0.0, 0.3886], ["Si", 0.1667, 0.3333, 0.3886], ["Si", 0.3333, 0.6667, 0.3886], ["Si", 0.3333, 0.1667, 0.3886], ["Si", 0.5, 0.5, 0.3886], ["Si", 0.6667, 0.8333, 0.3886], ["Si", 0.5, 1.0, 0.3886], ["Si", 0.6667, 0.3333, 0.3886], ["Si", 0.8333, 0.6667, 0.3886], ["Si", 0.8333, 0.1667, 0.3886], ["C", 0.1667, 0.6667, 0.3745], ["C", 0.3333, 0.0, 0.3745], ["C", 0.1667, 0.1667, 0.3745], ["C", 0.3333, 0.5, 0.3745], ["C", 0.5, 0.8333, 0.3745], ["C", 0.5, 0.3333, 0.3745], ["C", 0.6667, 0.6667, 0.3745], ["C", 0.8333, 0.0, 0.3745], ["C", 0.6667, 0.1667, 0.3745], ["C", 0.8333, 0.5, 0.3745], ["C", 0.0, 0.8333, 0.3745], ["C", 0.0, 0.3333, 0.3745], ["H", 0.1667, 0.6667, 0.3505], ["H", 0.3333, 0.0, 0.3505], ["H", 0.1667, 0.1667, 0.3505], ["H", 0.3333, 0.5, 0.3505], ["H", 0.5, 0.8333, 0.3505], ["H", 0.5, 0.3333, 0.3505], ["H", 0.6667, 0.6667, 0.3505], ["H", 0.8333, 0.0, 0.3505], ["H", 0.6667, 0.1667, 0.3505], ["H", 0.8333, 0.5, 0.3505], ["H", 0.0, 0.8333, 0.3505], ["H", 0.0, 0.3333, 0.3505], ["Si", 0.0031, 0.5014, 0.0015], ["Si", 0.1731, 0.833, 0.9987], ["Si", 0.0061, 0.0044, 0.999], ["Si", 0.1693, 0.3317, 0.0002], ["Si", 0.3353, 0.665, 0.0019], ["Si", 0.3334, 0.1679, 0.0002], ["Si", 0.5057, 0.5051, 0.9993], ["Si", 0.6687, 0.831, 0.001], ["Si", 0.5036, 0.001, 0.0004], ["Si", 0.6663, 0.3359, 0.0002], ["Si", 0.8342, 0.6689, 0.0], ["Si", 0.8307, 0.1629, 0.9993], ["C", 0.1683, 0.6668, 0.0149], ["C", 0.3361, 0.0014, 0.0134], ["C", 0.1683, 0.167, 0.0154], ["C", 0.3357, 0.4987, 0.0137], ["C", 0.503, 0.834, 0.0148], ["C", 0.5006, 0.3352, 0.0135], ["C", 0.6693, 0.667, 0.0156], ["C", 0.8362, 0.0002, 0.0132], ["C", 0.6684, 0.1692, 0.0137], ["C", 0.8351, 0.5015, 0.0135], ["C", 0.0049, 0.835, 0.012], ["C", 0.9998, 0.3312, 0.0128], ["Si", 0.1667, 0.667, 0.0568], ["Si", 0.3335, 0.0001, 0.0561], ["Si", 0.1668, 0.1665, 0.0568], ["Si", 0.334, 0.4994, 0.0564], ["Si", 0.5007, 0.8334, 0.0567], ["Si", 0.4997, 0.3338, 0.0562], ["Si", 0.6668, 0.6664, 0.057], ["Si", 0.8341, 0.0001, 0.0561], ["Si", 0.6667, 0.1669, 0.0563], ["Si", 0.8333, 0.5004, 0.0563], ["Si", 0.0012, 0.8338, 0.0557], ["Si", 0.9997, 0.3323, 0.0561], ["C", 0.1667, 0.5, 0.0704], ["C", 0.3333, 0.8333, 0.0704], ["C", 0.1667, 1.0, 0.0704], ["C", 0.3333, 0.3333, 0.0704], ["C", 0.5, 0.6667, 0.0704], ["C", 0.5, 0.1667, 0.0704], ["C", 0.6667, 0.5, 0.0704], ["C", 0.8333, 0.8333, 0.0704], ["C", 0.6667, 1.0, 0.0704], ["C", 0.8333, 0.3333, 0.0704], ["C", 0.0, 0.6667, 0.0704], ["C", 0.0, 0.1667, 0.0704], ["Si", 0.1667, 0.5, 0.1129], ["Si", 0.3333, 0.8333, 0.1129], ["Si", 0.1667, 1.0, 0.1129], ["Si", 0.3333, 0.3333, 0.1129], ["Si", 0.5, 0.6667, 0.1129], ["Si", 0.5, 0.1667, 0.1129], ["Si", 0.6667, 0.5, 0.1129], ["Si", 0.8333, 0.8333, 0.1129], ["Si", 0.6667, 1.0, 0.1129], ["Si", 0.8333, 0.3333, 0.1129], ["Si", 0.0, 0.6667, 0.1129], ["Si", 0.0, 0.1667, 0.1129], ["C", 0.1667, 0.6667, 0.127], ["C", 0.3333, 0.0, 0.127], ["C", 0.1667, 0.1667, 0.127], ["C", 0.3333, 0.5, 0.127], ["C", 0.5, 0.8333, 0.127], ["C", 0.5, 0.3333, 0.127], ["C", 0.6667, 0.6667, 0.127], ["C", 0.8333, 0.0, 0.127], ["C", 0.6667, 0.1667, 0.127], ["C", 0.8333, 0.5, 0.127], ["C", 0.0, 0.8333, 0.127], ["C", 0.0, 0.3333, 0.127], ["Si", 0.1667, 0.6667, 0.1694], ["Si", 0.3333, 0.0, 0.1694], ["Si", 0.1667, 0.1667, 0.1694], ["Si", 0.3333, 0.5, 0.1694], ["Si", 0.5, 0.8333, 0.1694], ["Si", 0.5, 0.3333, 0.1694], ["Si", 0.6667, 0.6667, 0.1694], ["Si", 0.8333, 0.0, 0.1694], ["Si", 0.6667, 0.1667, 0.1694], ["Si", 0.8333, 0.5, 0.1694], ["Si", 0.0, 0.8333, 0.1694], ["Si", 0.0, 0.3333, 0.1694], ["C", 1.0, 0.5, 0.1833], ["C", 0.1667, 0.8333, 0.1833], ["C", 0.0, 0.0, 0.1833], ["C", 0.1667, 0.3333, 0.1833], ["C", 0.3333, 0.6667, 0.1833], ["C", 0.3333, 0.1667, 0.1833], ["C", 0.5, 0.5, 0.1833], ["C", 0.6667, 0.8333, 0.1833], ["C", 0.5, 1.0, 0.1833], ["C", 0.6667, 0.3333, 0.1833], ["C", 0.8333, 0.6667, 0.1833], ["C", 0.8333, 0.1667, 0.1833], ["Si", 1.0, 0.5, 0.2258], ["Si", 0.1667, 0.8333, 0.2258], ["Si", 0.0, 0.0, 0.2258], ["Si", 0.1667, 0.3333, 0.2258], ["Si", 0.3333, 0.6667, 0.2258], ["Si", 0.3333, 0.1667, 0.2258], ["Si", 0.5, 0.5, 0.2258], ["Si", 0.6667, 0.8333, 0.2258], ["Si", 0.5, 1.0, 0.2258], ["Si", 0.6667, 0.3333, 0.2258], ["Si", 0.8333, 0.6667, 0.2258], ["Si", 0.8333, 0.1667, 0.2258], ["C", 0.1667, 0.6667, 0.2399], ["C", 0.3333, 0.0, 0.2399], ["C", 0.1667, 0.1667, 0.2399], ["C", 0.3333, 0.5, 0.2399], ["C", 0.5, 0.8333, 0.2399], ["C", 0.5, 0.3333, 0.2399], ["C", 0.6667, 0.6667, 0.2399], ["C", 0.8333, 0.0, 0.2399], ["C", 0.6667, 0.1667, 0.2399], ["C", 0.8333, 0.5, 0.2399], ["C", 0.0, 0.8333, 0.2399], ["C", 0.0, 0.3333, 0.2399], ["H", 0.1667, 0.6667, 0.2639], ["H", 0.3333, 0.0, 0.2639], ["H", 0.1667, 0.1667, 0.2639], ["H", 0.3333, 0.5, 0.2639], ["H", 0.5, 0.8333, 0.2639], ["H", 0.5, 0.3333, 0.2639], ["H", 0.6667, 0.6667, 0.2639], ["H", 0.8333, 0.0, 0.2639], ["H", 0.6667, 0.1667, 0.2639], ["H", 0.8333, 0.5, 0.2639], ["H", 0.0, 0.8333, 0.2639], ["H", 0.0, 0.3333, 0.2639], ["O", 0.0216, 0.9441, 0.8107], ["Si", 0.6666, 0.3424, 0.9278], ["O", 0.0489, 0.3867, 0.9106], ["O", 0.5352, 0.1852, 0.7013], ["Si", 0.677, 0.6774, 0.9486], ["O", 0.0173, 0.5121, 0.9645], ["O", 0.5328, 0.5331, 0.9627], ["Si", 0.1043, 0.0628, 0.7846], ["O", 0.6555, 0.8015, 0.6517], ["O", 0.2121, 0.1761, 0.7084], ["O", 0.5497, 0.5969, 0.7978], ["O", 0.943, 0.069, 0.7], ["Ge", 0.461, 0.9557, 0.8341], ["O", 0.197, 0.8289, 0.9619], ["Si", 0.7412, 0.2465, 0.8423], ["N", 0.353, 0.4738, 0.7549], ["O", 0.898, 0.455, 0.7607], ["Si", 0.4303, 0.1629, 0.7817], ["O", 0.5637, 0.7627, 0.8732], ["N", 0.1374, 0.2729, 0.656], ["O", 0.0959, 0.5408, 0.863], ["O", 0.0318, 0.0311, 0.9624], ["Si", 0.0613, 0.7662, 0.7287], ["Si", 0.6794, 0.7027, 0.8763], ["O", 0.7692, 0.5458, 0.8006], ["O", 0.826, 0.4805, 0.9169], ["O", 0.1505, 0.3208, 0.8663], ["Si", 0.9092, 0.3292, 0.742], ["N", 0.0179, 0.5365, 0.655], ["O", 0.0106, 0.0238, 0.7538], ["O", 0.429, 0.7558, 0.7793], ["Si", 0.6642, 0.0691, 0.9401], ["N", 0.6445, 0.6343, 0.7037], ["O", 0.5408, 0.195, 0.7552], ["O", 0.0822, 0.9061, 0.7111], ["Si", 0.6635, 0.6608, 0.6653], ["O", 0.3638, 0.2643, 0.8654], ["O", 0.3656, 0.7732, 0.9117], ["O", 0.6323, 0.2993, 0.8571], ["O", 0.3647, 0.4244, 0.6904], ["Ge", 0.461, 0.8544, 0.7045], ["O", 0.9764, 0.9907, 0.6489], ["N", 0.0876, 0.8081, 0.8579], ["O", 0.6272, 0.4904, 0.7508], ["O", 0.2483, 0.4941, 0.8012], ["O", 0.5331, 0.5199, 0.6486], ["Si", 0.5363, 0.3636, 0.8721], ["Ge", 0.137, 0.6955, 0.8406], ["O", 0.5467, 0.3538, 0.909], ["Si", 0.7426, 0.5759, 0.7238], ["O", 0.6601, 0.3439, 0.9637], ["Si", 0.9319, 0.4932, 0.6884], ["Si", 0.6082, 0.487, 0.7873], ["O", 0.8283, 0.808, 0.8587], ["O", 0.3356, 0.6681, 0.9655], ["O", 0.4944, 0.033, 0.6501], ["O", 0.807, 0.1464, 0.9623], ["Si", 0.0037, 0.8937, 0.847], ["O", 0.0621, 0.6555, 0.7022], ["Si", 0.5079, 0.1787, 0.666], ["Ge", 0.4506, 0.5423, 0.719], ["N", 0.3564, 0.1923, 0.655], ["Si", 0.1827, 0.7104, 0.6677], ["O", 0.8941, 0.6911, 0.74], ["Si", 0.0589, 0.0418, 0.7188], ["Ge", 0.9639, 0.4575, 0.9294], ["O", 0.8283, 0.3464, 0.8143], ["Si", 0.1897, 0.3677, 0.7749], ["Si", 0.969, 0.1244, 0.6655], ["O", 0.3287, 0.7675, 0.8336], ["O", 0.4802, 0.9723, 0.8735], ["O", 0.0462, 0.3244, 0.7559], ["O", 0.6734, 0.8155, 0.9643], ["O", 0.1719, 0.3144, 0.9637], ["O", 0.1722, 0.7835, 0.7553], ["O", 0.0779, 0.0518, 0.8638], ["O", 0.8126, 0.6733, 0.6514], ["O", 0.1903, 0.1895, 0.9134], ["Si", 0.8894, 0.4954, 0.7956], ["O", 0.68, 0.2026, 0.9198], ["O", 0.6518, 0.3146, 0.6502], ["Si", 0.1766, 0.1754, 0.9487], ["O", 0.154, 0.8242, 0.6486], ["O", 0.2618, 0.0944, 0.7719], ["O", 0.9495, 0.3736, 0.707], ["O", 0.6025, 0.5345, 0.8643], ["Si", 0.1969, 0.2037, 0.8767], ["Si", 0.0407, 0.3788, 0.8725], ["N", 0.3999, 0.0039, 0.8005], ["O", 0.4948, 0.3204, 0.7987], ["O", 0.6503, 0.9544, 0.9151], ["O", 0.8437, 0.151, 0.651], ["O", 0.0486, 0.6148, 0.8063], ["O", 0.4551, 0.9463, 0.7403], ["O", 0.3042, 0.6746, 0.6513], ["O", 0.4126, 0.6826, 0.7148], ["O", 0.6522, 0.0811, 0.8303], ["O", 0.7835, 0.4829, 0.7007], ["Ge", 0.3452, 0.8598, 0.7721], ["O", 0.7572, 0.1828, 0.7424], ["Si", 0.5927, 0.1175, 0.7284], ["Si", 0.4048, 0.5952, 0.7847], ["Si", 0.5156, 0.8625, 0.8918], ["O", 0.694, 0.6905, 0.9131], ["O", 0.816, 0.6721, 0.9634], ["O", 0.6257, 0.0095, 0.7022], ["O", 0.3163, 0.1719, 0.9636], ["Ge", 0.3507, 0.8222, 0.9479], ["N", 0.5084, 0.9902, 0.9614], ["Si", 0.2721, 0.2652, 0.6769], ["O", 0.8702, 0.2692, 0.8657], ["O", 0.1457, 0.2246, 0.7949], ["O", 0.3014, 0.8346, 0.6913]]}, "definitions": "The barrier for holes is the channel's valence edge less the insulator's, and that for electrons is the insulator's conduction edge less the channel's. By our own rule, the glass's valence edge passes over one filled level for every 20 anions, which in oxides usually puts it 0.2 to 0.7 eV under the highest, and with nitrogen can put it further. Its conduction edge passes over up to as many empty levels that are spread over fewer than ten atoms.", "run_times": ["r²SCAN and HSE06 on the channel's crystal (8 atoms): 8 s on 16 vCPUs (Intel Xeon).", "melt, quench and vibrations of the glass with PET-MAD, 6 runs (116 atoms): 2,434 to 2,591 s each on 4 vCPUs (AMD EPYC).", "r²SCAN relaxation of the glass in the DFT code, with no result: 590 s on 16 vCPUs (AMD EPYC).", "r²SCAN relaxation of the glass in the DFT code, 5 runs (116 atoms): 191 to 899 s each on 16 vCPUs (AMD EPYC).", "levels of the glass in the DFT code, once with HSE06 and twice with dielectric-dependent PBE0, 5 runs (116 atoms): 229 to 777 s each on 16 vCPUs (AMD EPYC, Intel Xeon).", "melt and quench of the insulator on the channel with PET-MAD, 10 runs (281 atoms): 717 to 2,177 s each on 16 vCPUs (AMD EPYC, Intel Xeon).", "r²SCAN relaxation of the stack in the DFT code, 10 runs (377 atoms): 164 to 499 s each on 16 vCPUs (AMD EPYC, Intel Xeon)."]}